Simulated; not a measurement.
{"formula": "AgCuNi2F8", "space_group": "Cmmm", "property": "relaxed structure and formation energy", "method": {"name": "r²SCAN+U (U = 3 eV on Cu and 2.4 eV on Ni)", "program": "dft", "known_error": "On oxides, oxysalts and halides of mono- and divalent Cu in our tests, each left out of the fit of its elements' energies, it missed measured formation enthalpies by 0.02 eV per atom on average. Its competing phases and elements may have used one too. Put on one zero, their energies agreed within 0.13 meV per atom in nine of ten, but about one magnetic run in fifty ended in another state."}, "notes": ["A learned potential took the relaxation's first steps, and DFT finished it. No distortion of lower symmetry was looked for, except any that an order of spins or orbitals brings, so the crystal may be unstable against one.", "The hull is built from a list of measured and predicted phases of these elements, in the same method. Most of those were relaxed by a learned potential and then loosely by DFT, which in a few left the potential's cell as it was.", "The energies of the metals with a U, and of O₂, F₂ and Cl₂, each have a shift that is fitted to measured formation enthalpies.", "In our tests on fluorides of Cr and Co, the method favoured the metal's higher valence by about 0.2 eV per metal atom, which bears on the energy above the hull.", "A label such as F1 counts that element's sites, in the structure's order.", "The formation energy is relative to fcc Ag, Cu's fitted energy, Ni's fitted energy and F₂'s fitted energy.", "Our list of phases has no other structure of this formula, so none was compared.", "r²SCAN+U can choose the wrong magnetic order, or give one to a crystal that really has none.", "Where Cu is beyond divalent, the gap and the moments can be false: r²SCAN with a U gave both to LaCuO₃, whose films are paramagnetic metals (Wang et al., arXiv:2504.07369, 2025)."], "caution": "Some of these results are doubtful; see the notes after them.", "values": {"formation_energy_eV_per_atom": -1.909, "energy_above_hull_meV_per_atom": 50, "band_gap_eV": 0.12, "gap_is_direct": false, "least_direct_gap_eV": 0.26, "density_g_per_cm3": 5.06, "volume_Å3_per_atom": 12.04, "magnetic_order": "ferrimagnetic", "kind_of_order_is_decided_in_this_method": true, "net_moment_μB_per_formula_unit": 2.0, "dimensions_of_bonding": 3, "is_polar": false, "nearest_neighbours_Å": {"Cu–F": 1.95, "Ni–F": 1.98, "Ag–F": 2.13}, "neighbours": {"Ag": "6 F (2 at 2.13 and 4 at 2.25 Å) [AgF₆ octahedron, angles 74 to 106°]", "Cu": "6 F (4 at 1.95 and 2 at 2.12 Å) [CuF₆ octahedron]", "Ni": "6 F (2 at 1.98, 2 at 1.99 and 2 at 2.10 Å) [NiF₆ octahedron, angles 74 to 103°]", "F1": "2 Ni at 2.10 Å and 1 Ag at 2.13 Å", "F2": "2 Ni at 1.99 Å and 1 Cu at 2.12 Å", "F3": "1 Cu at 1.95 Å, 1 Ni at 1.98 Å (Cu–F–Ni 137°) and 1 Ag at 2.25 Å"}, "shortest_distances_of_other_pairs_Å": {"Ni–Ni": 3.06, "Ag–Cu": 3.2, "Cu–Ni": 3.66, "Ag–Ni": 3.73}, "lowest_mixture_of_other_formulas": [{"formula": "CuNiF4", "space_group": "P2_1/c", "share_of_atoms": 0.5, "formation_energy_eV_per_atom": -2.092, "structure_is_by_analogy": true}, {"formula": "AgF2", "space_group": "Pbca", "share_of_atoms": 0.25, "formation_energy_eV_per_atom": -1.342, "structure_is_from": "the Materials Project"}, {"formula": "NiF2", "space_group": "P4_2/mnm", "share_of_atoms": 0.25, "formation_energy_eV_per_atom": -2.309, "structure_is_from": "the Materials Project"}], "energy_above_that_mixture_meV_per_atom": 50}, "structure": {"cell": {"a": 6.66, "b": 6.776, "c": 6.405}, "sites": [["Ag", "2a", 0, 0, 0], ["Cu", "2d", 0, 0, 0.5], ["Ni", "4l", 0, 0.5, 0.2614], ["F", "4i", 0, 0.3142, 0], ["F", "4j", 0, 0.3125, 0.5], ["F", "8o", 0.203, 0, 0.2799]], "relaxed_in": "r²SCAN+U (U = 3 eV on Cu and 2.4 eV on Ni)", "before_relaxation": {"source": "a calculated one from the Alexandria database", "space_group": "Cmmm", "cell": {"a": 6.719, "b": 6.834, "c": 6.553}, "sites": [["Ag", "2a", 0, 0, 0], ["Cu", "2d", 0, 0, 0.5], ["Ni", "4l", 0, 0.5, 0.2605], ["F", "4i", 0, 0.3224, 0], ["F", "4j", 0, 0.3081, 0.5], ["F", "8o", 0.2005, 0, 0.28]]}}, "notes_on_the_results": {"notes": ["Occupations of the d shells' natural orbitals, out of 1 for each spin, with U = 3 eV on Cu and 2.4 eV on Ni: Cu, majority 1.00 × 3, 0.99 × 2 and minority 1.00 × 2, 0.99, 0.98, 0.19; Ni, majority 1.00 × 3, 0.99 × 2 and minority 1.00 × 3, 0.11, 0.10.", "The electrons with a U may settle in several states, and this is the lowest that a search found in this cell.", "The band gap is indirect, from a point near k = (0, 0.39, 0.25) to the zone-boundary point k = (0, 1, 0). Both edges of the gap belong to the majority spin. The least direct gap within one spin lies at a point near k = (0.65, 0, 0.03). Here k is in the reciprocal axes of the conventional cell.", "The crystal has moments on Ag, which has no U, and in our tests on such compounds so narrow a gap in r²SCAN+U was typically a seventh of HSE06's."]}, "run_times": {"relaxation_and_ground_state": ["The learned potential PET-OMat, first guess at the structure, which DFT may not use (12 atoms): 10 s on 4 vCPUs (AMD EPYC).", "r²SCAN+U single point, 16 runs (12 atoms): from 8 s (144 k-points, light settings) to 32 s (256 k-points, spin-polarised) on 4 vCPUs (AMD EPYC), summing to 4.8 min.", "r²SCAN+U single point, 16 runs (24 atoms, spin-polarised, light settings): from 11 s (72 k-points) to 41 s (90 k-points) on 16 vCPUs (AMD EPYC), summing to 4.9 min.", "r²SCAN+U search for the lowest filling of the orbitals, 2 runs (12 atoms, 3×3×3 k-mesh, spin-polarised, light settings): 11 to 81 s each on 4 vCPUs (AMD EPYC).", "r²SCAN+U relaxation, 2 runs (12 atoms, spin-polarised): 17 s (144 k-points, 5 steps) and 22 s (256 k-points, 7 steps) on 16 vCPUs (AMD EPYC).", "r²SCAN+U single point with band energies, 2 runs (12 atoms, 256 k-points, spin-polarised): 12 s (bands at 32 k-points) and 21 s (bands at 145 k-points) on 16 vCPUs (AMD EPYC).", "r²SCAN+U single point with band energies (12 atoms, 256 k-points, bands at 7 k-points, spin-polarised): 38 s on 4 vCPUs (AMD EPYC).", "Together these used 2.1 vCPU-hours."]}}